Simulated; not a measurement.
{"formula": "Y2Al2Ge2C", "space_group": "I4/mmm", "property": "band gap", "method": {"name": "HSE06, without phonons or spin–orbit coupling", "program": "dft", "known_error": "In our tests HSE06 closed several narrow gaps, of up to 0.3 eV, and an optical one of 0.75 eV. A zero can also be false where the real crystal has a lower symmetry."}, "structure": {"cell": {"a": 4.122, "c": 14.9}, "sites": [["Y", "4e", 0, 0, 0.1606], ["Al", "4c", 0, 0.5, 0], ["Ge", "4e", 0, 0, 0.3684], ["C", "2a", 0, 0, 0]], "relaxed_in": "r²SCAN", "starting_structure": "a calculated one from the Alexandria database"}, "values": {"band_gap_eV": 0.0}, "ground_state": {"method": "r²SCAN", "program": "dft", "energy_above_hull_meV_per_atom": 46, "band_gap_eV": 0.0, "magnetic_order": "none"}, "run_times": {"this_property": ["HSE06 single point with band energies (7 atoms, 147 k-points, bands at 5 k-points): 15 s on 16 vCPUs (AMD EPYC)."]}}